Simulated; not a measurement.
{"formula": "La2IrAgAl", "space_group": "P2_1/m", "property": "optical response and colour of a metal", "method": {"name": "r²SCAN", "program": "dft", "known_error": "In our tests on 21 metals, its reflectance near 633 nm missed the measured one by 4 percentage points in the median, but by 19 to 28 in copper, TiN and AuAl₂, and in an earlier test by 38 in VN."}, "notes": ["The spectrum is that of independent particles, without local fields or spin–orbit coupling. The free electrons' damping isn't calculated, but taken as 0.1 eV. The transitions between bands are smeared by 0.1 eV, and their lifetimes, which would smooth peaks and dips, are left out.", "A reflectance is a flat surface's at normal incidence, and the colour is that of its mirror reflection in daylight. They and ε are means over polarisations. The film is free-standing and has that mean ε, and the sunlight is AM1.5G. The sphere is far smaller than the wavelength, and a value for a range is a mean over photon energy.", "r²SCAN puts the filled d bands of Ag too high, so any transitions from them begin too low, in a true metal by some tenths of an eV. r²SCAN misplaces the f levels of La, so the transitions from or to them are unreliable.", "The lowest plasmon is taken as the first energy at which ε₁ rises through zero with an ε₂ under 2, or under 5 if that zero is sharp. The strongest peak of energy loss can lie far higher. Over 8 eV ε₁ often grazes zero, so the plasmon can be many eV wide, and another zero could have counted. Its energy hasn't been tested against measurement."], "structure": {"cell": {"a": 7.658, "b": 4.477, "c": 7.74, "beta": 110.65}, "sites": [["La", "2e", 0.1141, 0.25, 0.3437], ["La", "2e", 0.2815, 0.25, 0.9606], ["Ir", "2e", 0.868, 0.25, 0.8919], ["Ag", "2e", 0.652, 0.25, 0.3471], ["Al", "2e", 0.5493, 0.25, 0.6559]], "relaxed_in": "r²SCAN", "starting_structure": "a calculated one from the Alexandria database"}, "values": {"unscreened_plasma_energy_of_free_electrons_eV": 2.84, "least_unscreened_plasma_energy_over_polarisations_eV": 2.43, "polarisation_of_plasmon_and_onset": "in the direction in which the crystal conducts best", "lowest_plasmon_eV": 12.61, "interband_onset_eV": null, "reflectance_percent": {"450 nm": 47, "550 nm": 52, "633 nm": 53, "650 nm": 54}, "permittivity_at_633_nm": {"ε1": -2.1, "ε2": 16}, "interband_ε2": {"0.5 eV": 79, "0.75 eV": 59, "1 eV": 37, "1.25 eV": 26, "1.5 eV": 22, "2 eV": 16, "3 eV": 13, "5 eV": 7.0}, "plasmonic_quality_−ε1/ε2_at_633_nm": 0.13, "colour_CIELAB": {"L*": 77, "a*": -1, "b*": 4, "C*": 4}, "sunlight_absorbed_by_an_opaque_piece_percent": 42, "daylight_through_a_10_nm_film_percent": 28, "width_of_hyperbolic_range_eV": 0.0, "absorption_of_a_small_sphere_in_water_um2_per_um3": {"400 to 700 nm": 18, "700 to 1350 nm": 5.8}, "mean_interband_ε2_from_800_to_2500_nm": 42}, "ground_state": {"method": "r²SCAN", "program": "dft", "energy_above_hull_meV_per_atom": 64, "magnetic_order": "none"}, "notes_on_the_results": {"notes": ["The free electrons' plasma energy is 2.84 eV (3.4 along b, 2.6 at 35° from a and 2.4 at 55° from c). The plasmon is given for light polarised in the direction in which the crystal conducts best. With the transitions between bands, the lowest plasmon lies at 12.61 eV, where that polarisation's ε₁ rises through zero and ε₂, with the free electrons' part, is 0.73.", "For light polarised in the direction in which the crystal conducts best, the ε₂ of the transitions between bands is already over 1 at 0.3 eV, the lowest energy that is looked at, so no onset is given. A clear window, in which it stays under 1 just above the plasmon, is looked for only where the plasmon lies under 5 eV.", "At 633 nm, depending on the polarisation, the reflectance runs from 51 to 56%, a contrast of 5 points.", "The absorption of a small sphere of it in water has no strong, clear peak between 0.5 and 5 eV, but rises to 72 μm² per μm³ by 5 eV. The sphere's plasmon needs ε₁ near −3.5 and a small ε₂.", "From 2.51 eV to 3.36 eV, ε₁ is negative for one polarisation and positive for another, and that is the widest of several such stretches. But to count as hyperbolic it has to be larger in size than ε₂ in both, and no such range is 0.05 eV wide. Within that stretch it comes nearest at 2.80 eV, where ε is −1.4 + 11i along b and 0.99 + 12i at 30° from a."]}, "run_times": {"this_property": ["r²SCAN single point with independent-particle optics (10 atoms, 240 k-points, 120-point k-mesh for the optics, 189 bands, k·p interpolation between the k-points): 58 s on 16 vCPUs (AMD EPYC)."]}}